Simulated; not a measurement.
{"formula": "Zr2TiSnO8", "space_group": "P2", "property": "dielectric response", "method": {"name": "r²SCAN perturbation theory, at 0 K", "program": "dft", "known_error": "In our tests against measurements, in r²SCAN, electronic permittivities under 5, in transition metals' compounds, were typically 10% off (4 crystals), and static ones from 20 to 40 were 16% off (20, mostly measured at room temperature)."}, "notes": ["The indices and the reflectance, at normal incidence, hold well below the gap and above the vibrations, and the polarisability is by Clausius and Mossotti's relation. A single permittivity is a mean over directions, and the single index and the reflectance follow from the mean electronic permittivity. The principal indices are listed lowest first, and the birefringence is their spread.", "Tensors have x along a and y in the plane of a and b, and a Born tensor is that of the atom at its site's listed position, with a row for each direction of the field. An element's sites are numbered in the structure's order.", "The listed frequencies are harmonic, at Γ and transverse, with each degenerate set given once. Stability away from Γ wasn't calculated.", "The static permittivity is for a cell that keeps its shape, so it leaves out any part from a piezoelectric strain.", "The values leave out spin–orbit coupling.", "The remaining notes are on the crystal's structure and ground state.", "In a wide-gap oxide of Ti, V, Nb, Ta, Mo or W, the gap in r²SCAN is typically 0 to 15% below the measured edge of absorption, by our tests."], "caution": "Some of these results are doubtful; see the notes after them.", "values": {"static_permittivity": 25.5, "electronic_permittivity": 4.93, "ionic_permittivity": 20.6, "refractive_index": 2.22, "principal_refractive_indices": [2.155, 2.242, 2.263], "birefringence": 0.108, "reflectance_below_the_gap": 0.144, "electronic_polarisability_Å3_per_formula_unit": 19.1, "static_permittivity_tensor": [[29.3, 0, 4.3], [0, 19.1, 0], [4.3, 0, 28.2]], "electronic_permittivity_tensor": [[5.05, 0, 0.04], [0, 4.65, 0], [0.04, 0, 5.09]], "born_charges_e": [{"site": "Zr1", "mean": 5.55, "tensor": [[5.23, 0, 0.12], [0, 5.19, 0], [0.23, 0, 6.25]]}, {"site": "Zr2", "mean": 5.6, "tensor": [[6.12, 0, -0.42], [0, 5.26, 0], [0.07, 0, 5.41]]}, {"site": "Ti", "mean": 5.4, "tensor": [[5.65, 0, 0.51], [0, 4.96, 0], [0.25, 0, 5.6]]}, {"site": "Sn", "mean": 4.78, "tensor": [[4.92, 0, 0.12], [0, 4.43, 0], [-0.16, 0, 4.99]]}, {"site": "O1", "mean": -2.84, "tensor": [[-2.99, -1.17, 1.07], [-1.11, -2.54, 0], [0.98, -0.2, -2.99]]}, {"site": "O2", "mean": -2.54, "tensor": [[-2.46, 0.49, 0.73], [0.54, -2.26, 0.31], [0.71, 0.46, -2.9]]}, {"site": "O3", "mean": -2.62, "tensor": [[-2.91, 1.32, -0.92], [1.27, -2.59, 0.42], [-0.88, 0.31, -2.37]]}, {"site": "O4", "mean": -2.66, "tensor": [[-2.59, -0.72, -1.04], [-0.84, -2.53, 0.03], [-1.0, 0.05, -2.86]]}], "infrared_active_frequencies_cm-1": [132, 140, 151, 165, 182, 204, 232, 238, 239, 263, 282, 288, 315, 317, 335, 365, 379, 380, 401, 425, 433, 440, 466, 492, 502, 525, 541, 579, 618, 637, 638, 683, 774], "permittivity_that_each_adds": [0.03, 0.14, 4.41, 0.73, 0.52, 0.58, 0.32, 0.48, 1.72, 1.72, 0.0, 2.51, 1.08, 0.24, 0.06, 0.34, 0.07, 0.95, 0.09, 1.29, 0.12, 1.36, 0.11, 0.01, 0.94, 0.66, 0.01, 0.02, 0.03, 0.02, 0.0, 0.03, 0.0], "other_optical_frequencies_cm-1": [], "highest_polar_longitudinal_frequency_cm-1": 788}, "structure": {"cell": {"a": 4.824, "b": 5.693, "c": 5.15, "beta": 90.73}, "sites": [["Zr", "1a", 0, 0, 0], ["Zr", "1d", 0.5, 0.1359, 0.5], ["Ti", "1b", 0, 0.6456, 0.5], ["Sn", "1c", 0.5, 0.5064, 0], ["O", "2e", 0.2189, 0.9277, 0.6696], ["O", "2e", 0.2297, 0.7189, 0.1882], ["O", "2e", 0.2558, 0.4471, 0.6658], ["O", "2e", 0.2825, 0.2262, 0.1675]], "relaxed_in": "r²SCAN", "starting_structure": "a calculated one from the Materials Project"}, "ground_state": {"method": "r²SCAN", "program": "dft", "energy_above_hull_meV_per_atom": 52, "magnetic_order": "none"}, "notes_on_the_results": {"notes": ["The k-mesh may be coarse for the vibrations. It wasn't refined further, since a small error in their forces would change the static permittivity by under 4%.", "Of the 20.6 that the ions add to the mean permittivity, 4.41 comes from the vibration at 151 cm⁻¹ (kinetic energy 74% O and 16% Sn), 2.51 from that at 288 cm⁻¹ (65% O and 21% Ti) and 1.72 from that at 263 cm⁻¹ (47% Zr and 46% O). The lowest vibration that adds 0.1 or more is at 140 cm⁻¹ (48% Zr, 30% Sn, 12% Ti and 10% O), and adds 0.14. The polar vibrations' mean frequency, weighted by what each adds and taken over inverse squares, is 226 cm⁻¹.", "The lowest optical vibration's kinetic energy is 69% Zr, 13% O and 11% Sn, and the highest one's 97% O."]}, "run_times": {"this_property": ["r²SCAN DFPT Γ-point phonons, permittivity and Born charges with their ground state (12 atoms, 72 k-points, further k-points of its own for the field's response): 5 s on one H100 GPU."]}}